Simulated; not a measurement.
{"material": "amorphous SiO₂/largely crystalline HfO₂ with an oxide layer of 50% B and 50% Ba, at 10.9×10¹⁴ cations/cm²", "family": "thinner and thicker dipole layers between amorphous silica and largely crystalline hafnia", "design": {"dopant": "B", "codopant": "Ba", "share": 50, "cations": 12}, "added_cations_1e14_per_cm2": {"B": 5.44, "Ba": 5.44}, "method": "Learned potentials made this structure. NEP89 quenched the two films, and PET-MAD relaxed them, and then, with every mass set to 25 u, melted the middle of the stack at 5000 K, held it at 3200 K for 4.5 ps, cooled it to 1400 K in 9 ps and then to 100 K, and relaxed it. r²SCAN at 500 eV (PAW, Γ point, dipole correction) then relaxed it for up to 12 steps, towards 0.12 eV/Å. Atoms tagged 0 stayed where the potentials put them, and those tagged 2 moved as one body. The undoped stacks' and crystalline oxides' values were calculated beforehand in the DFT code, with the same PAW files. A threshold shift is the vacuum step of a blank, which is the same stack with a layer of HfO₂, less this stack's. The blank's layer has as many cations as this one. What HSE06 adds to the blank is taken from a blank with eight. No cell was tested for whether bonds still join the silica to the hafnia.", "check_against_measurements": "At this dose the method failed its check. With La, Al and Y, mean shifts from the blank were 0.37 V off, where predicting no shift gives 0.29, though the three came out in the measured order. From the stack with no layer, which wasn't the check's zero, they were 0.20 V off. The measured values were interpolated or scaled from other doses, and the other elements and quantities are unchecked at this one. No measured shift was compared for B. No measured shift was compared for Ba.", "limits": "There is no silicon channel, gate metal or fixed charge, and the layer was put at the interface by hand. The potentials have no explicit long-range electrostatics. PET-MAD's energies favour large dipoles more than r²SCAN's do, so it probably exaggerates differences between layers. The slab's free faces can set its gap. The melt's height is fixed by an assumed volume for each oxide, which the added thickness mostly repeats.", "note": "This is one small glass. Its step scatters from glass to glass by 0.6 to 1.2 V, depending on the layer, so only the mean of many is a prediction. A state's shares are as the DFT code divides it among the atoms, and another division would give other shares.", "zero_of_the_shifts": "The blank only adds HfO₂ to HfO₂, which should shift nothing, yet its vacuum step lies 0.41 ± 0.05 V from that of the stack with no layer, for an unknown cause. So the zero of these shifts is unsure by about that much, and those from the blank were mostly more negative than the measured ones.", "threshold_shift_of_all_cells_V": {"mean": -1.171, "standard_error": 0.091, "cells": 126, "mean_from_the_stack_with_no_layer": -0.758}, "r2SCAN": {"vacuum_step_hafnia_less_silica_eV": 0.412, "slab_gap_eV": 3.538, "highest_filled_state_shares": {"O": 0.93, "Si": 0.0, "Hf": 0.03, "Ba": 0.02, "B": 0.02}, "lowest_empty_state_shares": {"O": 0.73, "Si": 0.21, "Hf": 0.0, "Ba": 0.05, "B": 0.01}, "threshold_shift_V": -2.216, "largest_force_left_eV_per_angstrom": 0.062, "dopants": {"B": {"effective_coordination_number": 2.79, "oxygen_bond_angstrom": 1.353, "share_of_its_oxygens_on_Si": 0.33, "share_of_its_oxygens_on_Hf": 0.2}, "Ba": {"effective_coordination_number": 4.76, "oxygen_bond_angstrom": 2.674, "share_of_its_oxygens_on_Si": 0.43, "share_of_its_oxygens_on_Hf": 0.3}}, "Si_O_Si_bridges": 42, "oxygens_on_one_Si": 12, "O_O_bonds": 0}, "structure_from_the_learned_potentials": {"cell_angstrom": [10.5, 10.5, 30.0], "elements": "O O Si O O O O Si O O O Si O O O Si O Si Si O O O O O O O Si O Si Si O O O Si O O Si O Si O Si O O O O Si O O Si O Si O O O O Si O O Si O O Si Si O O Si Si O Si Si O O O O Hf O O O O O O O O O Hf Hf O Hf Hf O O Hf O Hf O O O Hf O Hf Hf O O O O O O Hf Hf O O O Hf Hf O O Hf O Hf O O Hf O O O Hf O O O O Hf Hf O Hf O O O Hf O O O O Hf Hf O Ba Ba O O O O B O B Ba B O O O O Ba O Ba O Ba B O B B O O", "tags": "100010011000011001001011001001101010111110011001111100111000010011110011221211122212221211122112112121212221221112121211222212211112221121112121111111111111111111111111111", "positions_angstrom": [[6.419, 9.077, 9.714], [10.329, 9.98, 5.242], [3.38, 1.358, 5.945], [6.757, 5.049, 8.139], [0.629, 9.344, 9.758], [6.169, 8.656, 5.442], [4.841, 9.188, 7.624], [4.044, 0.655, 11.361], [7.873, 5.576, 16.53], [3.032, 5.545, 5.017], [8.821, 7.913, 5.318], [7.364, 7.682, 5.985], [7.902, 3.769, 6.17], [8.062, 7.079, 9.983], [3.531, 1.866, 10.312], [0.332, 0.782, 6.06], [10.494, 8.426, 7.35], [4.31, 2.042, 8.901], [10.331, 9.633, 8.439], [9.469, 2.91, 8.166], [9.36, 4.894, 10.163], [4.723, 3.605, 8.766], [4.762, 5.852, 10.133], [5.59, 0.966, 8.92], [10.488, 4.592, 6.462], [1.016, 7.548, 5.051], [10.157, 3.715, 9.406], [3.54, 8.05, 5.679], [9.413, 3.357, 6.605], [4.42, 6.268, 11.741], [0.002, 6.209, 16.215], [0.295, 0.471, 7.664], [0.726, 1.69, 12.88], [10.304, 8.426, 5.72], [3.342, 7.394, 11.804], [1.853, 0.997, 5.624], [2.164, 1.367, 13.609], [5.843, 6.579, 12.503], [2.554, 4.3, 13.276], [1.862, 0.828, 15.053], [0.215, 2.959, 12.054], [9.912, 2.078, 5.738], [6.963, 6.157, 5.681], [6.847, 4.495, 10.518], [0.96, 4.564, 8.943], [3.625, 4.202, 5.783], [1.872, 6.428, 7.182], [2.945, 0.392, 12.548], [7.71, 8.359, 9.057], [4.059, 9.884, 10.272], [5.693, 4.759, 9.379], [3.021, 2.786, 13.682], [3.558, 1.579, 7.552], [3.666, 2.724, 5.093], [10.494, 2.57, 10.486], [5.148, 9.861, 9.078], [1.962, 5.059, 14.599], [4.324, 0.111, 5.478], [2.386, 6.914, 5.698], [5.187, 4.408, 6.15], [7.48, 7.823, 7.584], [8.032, 5.615, 10.721], [4.714, 9.126, 6.023], [2.556, 3.998, 7.006], [0.396, 6.925, 13.703], [9.332, 5.68, 17.284], [0.382, 5.701, 14.702], [1.288, 4.175, 12.201], [6.7, 4.818, 6.527], [1.29, 4.928, 7.418], [4.616, 9.204, 15.501], [8.728, 9.627, 8.937], [6.351, 5.698, 24.919], [1.101, 8.452, 23.158], [2.8, 3.297, 19.727], [1.093, 5.724, 22.967], [9.194, 3.234, 12.565], [1.08, 2.096, 19.17], [8.033, 4.526, 19.451], [4.605, 8.454, 23.147], [4.604, 0.478, 22.962], [6.352, 0.448, 24.914], [6.067, 4.645, 15.267], [2.849, 5.699, 24.913], [9.854, 9.572, 23.456], [8.1, 1.734, 24.551], [2.962, 7.045, 20.978], [8.1, 6.983, 24.549], [1.072, 0.645, 20.783], [4.476, 9.777, 19.436], [1.233, 4.565, 19.466], [4.601, 1.736, 24.545], [4.6, 3.202, 23.156], [4.482, 0.639, 20.872], [6.341, 4.584, 21.326], [9.851, 8.136, 24.983], [4.158, 1.789, 18.937], [8.153, 0.631, 20.758], [6.349, 8.139, 24.97], [4.686, 5.914, 20.77], [4.601, 6.988, 24.54], [9.869, 9.793, 21.275], [6.349, 2.889, 24.98], [8.366, 2.566, 14.697], [1.097, 3.199, 23.156], [9.848, 5.694, 24.919], [8.107, 8.448, 23.158], [9.94, 8.441, 19.592], [9.846, 4.318, 23.449], [9.848, 2.887, 24.976], [1.094, 7.29, 19.352], [9.884, 4.554, 21.298], [8.149, 5.879, 20.905], [2.848, 4.32, 23.449], [6.6, 7.105, 20.697], [2.854, 8.138, 24.97], [2.814, 8.426, 19.332], [9.854, 0.446, 24.928], [9.9, 3.342, 19.622], [8.486, 9.906, 12.999], [2.849, 2.888, 24.976], [2.854, 9.571, 23.445], [8.107, 0.473, 22.971], [4.602, 5.723, 22.963], [2.813, 8.132, 17.439], [1.099, 1.735, 24.548], [2.856, 0.447, 24.912], [5.964, 2.53, 17.624], [9.779, 7.107, 21.098], [6.311, 9.837, 21.26], [6.479, 3.28, 19.478], [6.351, 4.32, 23.45], [8.098, 3.195, 23.156], [1.098, 6.985, 24.547], [9.87, 1.797, 21.083], [2.822, 1.881, 21.123], [8.098, 5.723, 22.967], [1.184, 5.987, 20.874], [2.924, 4.566, 21.34], [2.764, 9.846, 21.296], [1.097, 0.476, 22.967], [0.989, 9.801, 19.23], [6.358, 9.571, 23.445], [6.18, 8.716, 19.448], [6.019, 9.062, 17.432], [4.799, 6.79, 16.563], [1.91, 8.78, 15.247], [3.831, 4.929, 12.534], [7.337, 6.448, 14.404], [9.943, 4.352, 14.514], [9.8, 4.153, 17.673], [4.987, 1.608, 17.825], [4.695, 7.229, 19.162], [9.093, 3.4, 13.977], [10.193, 1.727, 16.492], [7.056, 6.33, 13.077], [8.132, 5.95, 12.288], [9.676, 9.923, 15.218], [8.134, 9.548, 19.368], [6.263, 1.792, 20.785], [7.783, 0.919, 11.095], [9.107, 6.821, 18.46], [0.969, 7.361, 11.184], [4.604, 4.403, 19.351], [5.78, 2.193, 14.771], [5.141, 9.744, 16.594], [4.819, 0.614, 16.894], [7.12, 5.452, 15.379], [9.067, 9.883, 14.116], [5.457, 1.036, 11.999], [8.277, 2.011, 19.191]]}, "structure_after_r2SCAN": {"cell_angstrom": [10.5, 10.5, 30.0], "elements": "O O Si O O O O Si O O O Si O O O Si O Si Si O O O O O O O Si O Si Si O O O Si O O Si O Si O Si O O O O Si O O Si O Si O O O O Si O O Si O O Si Si O O Si Si O Si Si O O O O Hf O O O O O O O O O Hf Hf O Hf Hf O O Hf O Hf O O O Hf O Hf Hf O O O O O O Hf Hf O O O Hf Hf O O Hf O Hf O O Hf O O O Hf O O O O Hf Hf O Hf O O O Hf O O O O Hf Hf O Ba Ba O O O O B O B Ba B O O O O Ba O Ba O Ba B O B B O O", "tags": "100010011000011001001011001001101010111110011001111100111000010011110011221211122212221211122112112121212221221112121211222212211112221121112121111111111111111111111111111", "positions_angstrom": [[6.46, 9.011, 9.713], [10.329, 9.98, 5.242], [3.38, 1.358, 5.945], [6.757, 5.049, 8.139], [0.62, 9.346, 9.762], [6.169, 8.656, 5.442], [4.841, 9.188, 7.624], [4.223, 0.532, 11.316], [7.941, 4.91, 16.279], [3.032, 5.545, 5.017], [8.821, 7.913, 5.318], [7.364, 7.682, 5.985], [7.902, 3.769, 6.17], [8.137, 6.996, 9.953], [3.686, 1.796, 10.346], [0.332, 0.782, 6.06], [10.494, 8.426, 7.35], [4.372, 2.015, 8.888], [10.331, 9.633, 8.439], [9.469, 2.91, 8.166], [9.363, 4.759, 10.234], [4.723, 3.605, 8.766], [4.747, 5.87, 10.108], [5.644, 0.935, 8.847], [10.488, 4.592, 6.462], [1.016, 7.548, 5.051], [10.196, 3.669, 9.399], [3.54, 8.05, 5.679], [9.413, 3.357, 6.605], [4.418, 6.205, 11.744], [0.004, 5.726, 16.098], [0.295, 0.471, 7.664], [0.93, 1.456, 12.682], [10.304, 8.426, 5.72], [3.252, 7.237, 11.925], [1.853, 0.997, 5.624], [2.31, 1.165, 13.525], [5.854, 6.573, 12.438], [2.699, 4.106, 13.187], [1.984, 0.536, 14.92], [0.415, 2.755, 11.907], [9.912, 2.078, 5.738], [6.963, 6.157, 5.681], [6.824, 4.473, 10.505], [0.936, 4.619, 8.941], [3.625, 4.202, 5.783], [1.872, 6.428, 7.182], [3.189, 0.213, 12.533], [7.75, 8.3, 9.066], [4.114, 9.803, 10.21], [5.684, 4.764, 9.377], [3.146, 2.591, 13.612], [3.558, 1.579, 7.552], [3.666, 2.724, 5.093], [10.714, 2.464, 10.322], [5.228, 9.837, 9.053], [2.09, 4.839, 14.513], [4.324, 0.111, 5.478], [2.386, 6.914, 5.698], [5.187, 4.408, 6.15], [7.48, 7.823, 7.584], [8.042, 5.54, 10.731], [4.714, 9.126, 6.023], [2.556, 3.998, 7.006], [0.383, 6.528, 13.573], [9.373, 4.994, 17.069], [0.446, 5.321, 14.592], [1.461, 3.978, 12.094], [6.7, 4.818, 6.527], [1.29, 4.928, 7.418], [4.86, 8.496, 15.065], [8.736, 9.595, 8.932], [6.468, 4.975, 24.515], [1.218, 7.729, 22.754], [2.91, 2.572, 19.332], [1.21, 5.001, 22.563], [9.364, 2.946, 12.368], [1.18, 1.372, 18.783], [8.148, 3.761, 19.089], [4.722, 7.731, 22.743], [4.72, -0.244, 22.558], [6.468, -0.275, 24.51], [6.213, 4.099, 14.854], [2.966, 4.976, 24.509], [9.971, 8.849, 23.052], [8.216, 1.012, 24.148], [3.064, 6.333, 20.581], [8.217, 6.261, 24.145], [1.186, -0.049, 20.404], [4.626, 9.038, 19.038], [1.347, 3.843, 19.08], [4.718, 1.014, 24.141], [4.717, 2.479, 22.752], [4.598, -0.101, 20.475], [6.437, 3.853, 20.908], [9.968, 7.414, 24.58], [4.246, 1.024, 18.529], [8.255, -0.096, 20.363], [6.466, 7.416, 24.567], [4.782, 5.182, 20.372], [4.718, 6.266, 24.136], [9.978, 9.096, 20.887], [6.466, 2.166, 24.576], [8.583, 1.995, 14.386], [1.214, 2.476, 22.752], [9.965, 4.972, 24.515], [8.224, 7.726, 22.754], [10.059, 7.743, 19.274], [9.963, 3.596, 23.045], [9.964, 2.164, 24.572], [1.19, 6.579, 18.945], [9.996, 3.862, 20.898], [8.288, 5.194, 20.481], [2.964, 3.597, 23.045], [6.685, 6.365, 20.313], [2.971, 7.415, 24.566], [2.906, 7.748, 18.956], [9.971, -0.277, 24.524], [10.011, 2.63, 19.276], [9.123, 9.018, 12.568], [2.965, 2.165, 24.572], [2.971, 8.848, 23.041], [8.223, -0.25, 22.567], [4.719, 5.001, 22.559], [2.909, 7.599, 17.03], [1.216, 1.012, 24.144], [2.972, -0.276, 24.509], [6.044, 1.835, 17.251], [9.925, 6.419, 20.784], [6.443, 9.111, 20.85], [6.58, 2.567, 19.127], [6.468, 3.597, 23.046], [8.214, 2.472, 22.752], [1.215, 6.263, 24.144], [9.973, 1.098, 20.708], [2.943, 1.162, 20.728], [8.215, 5.0, 22.563], [1.3, 5.279, 20.482], [3.046, 3.847, 20.931], [2.88, 9.124, 20.867], [1.213, -0.246, 22.563], [1.092, 9.101, 18.868], [6.474, 8.848, 23.041], [6.309, 7.96, 19.058], [6.174, 8.257, 17.038], [4.722, 6.051, 16.235], [2.31, 8.412, 14.767], [3.968, 4.78, 12.475], [7.214, 6.176, 14.41], [10.119, 3.892, 14.364], [9.906, 3.472, 17.322], [5.108, 0.86, 17.454], [4.772, 6.494, 18.758], [9.277, 2.956, 13.797], [10.24, 0.968, 16.324], [7.011, 6.207, 13.068], [8.111, 5.851, 12.296], [9.979, 9.207, 14.928], [8.258, 8.817, 18.975], [6.367, 1.062, 20.392], [8.147, 0.567, 11.327], [9.086, 6.028, 18.335], [0.854, 7.262, 11.141], [4.703, 3.666, 18.938], [5.931, 1.679, 14.564], [5.358, 8.988, 16.196], [5.043, -0.148, 16.525], [7.178, 4.968, 15.148], [9.528, 9.027, 13.77], [5.688, 0.808, 11.891], [8.392, 1.262, 18.788]]}, "run_times": ["melt and quench of 2 cells with the learned potential PET-MAD, 64 runs (171 atoms): 2,115 to 7,243 s each on 4 vCPUs (AMD EPYC, Intel Xeon).", "r²SCAN relaxation, 126 runs (171 atoms): 145 to 894 s each on 16 vCPUs (AMD EPYC, Intel Xeon).", "HSE06 single point, 4 runs (171 atoms): 556 to 896 s each on 16 vCPUs (AMD EPYC, Intel Xeon)."]}